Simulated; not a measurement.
{"formula": "La8RhAu5", "space_group": "I-4", "property": "electric field gradients and quadrupole couplings", "method": {"name": "r²SCAN", "program": "dft", "known_error": "These runs use's own PAW data, which differ from the ground state's."}, "notes": ["The gradients are for atoms at rest. Vzz is the tensor's principal value of largest size. A coupling is the size of eQVzz/h, for the isotope's tabulated quadrupole moment Q (Stone, IAEA, INDC(NDS)-0833, 2021). A site's number counts its element's sites in the structure's order.", "Spin–orbit coupling is left out, which can move the gradients at and beside Au. In our tests it moved some heavy elements' by next to nothing, and Bi's in Bi₂Se₃ by over half."], "caution": "Some of these results are doubtful; see the notes after them.", "structure": {"cell": {"a": 9.202, "c": 9.573}, "sites": [["La", "8g", 0.0585, 0.1827, 0.3097], ["La", "8g", 0.0632, 0.2923, 0.9434], ["Rh", "2a", 0, 0, 0], ["Au", "2c", 0, 0.5, 0.25], ["Au", "8g", 0.1171, 0.2539, 0.6225]], "relaxed_in": "r²SCAN", "starting_structure": "a calculated one from the Alexandria database"}, "values": {"sites": {"La1": {"Vzz_1e21_V_per_m2": 4.41, "asymmetry": 0.66, "isotope": "139La", "quadrupole_coupling_size_MHz": 21.9, "highest_NQR_line_MHz": 4.48}, "La2": {"Vzz_1e21_V_per_m2": -4.17, "asymmetry": 0.85, "isotope": "139La", "quadrupole_coupling_size_MHz": 20.8, "highest_NQR_line_MHz": 4.1}, "Rh": {"Vzz_1e21_V_per_m2": -22.6, "asymmetry": 0.0}, "Au1": {"Vzz_1e21_V_per_m2": -20.4, "asymmetry": 0.0, "Vzz_axis": "along c", "isotope": "197Au", "quadrupole_coupling_size_MHz": 270, "highest_NQR_line_MHz": 135}, "Au2": {"Vzz_1e21_V_per_m2": -23.9, "asymmetry": 0.99, "isotope": "197Au", "quadrupole_coupling_size_MHz": 316, "highest_NQR_line_MHz": 182}}}, "ground_state": {"method": "r²SCAN", "program": "dft", "energy_above_hull_meV_per_atom": 56, "magnetic_order": "none"}, "notes_on_the_results": {"notes": ["By Löwdin's projections in the DFT code, Au1's d orbitals hold 9.55 electrons, and dxy + dx²−y² − (dxz + dyz)/2 − dz² is −0.04, with z along the axis of Vzz; Au2's d orbitals hold 9.56 electrons, and dxy + dx²−y² − (dxz + dyz)/2 − dz² is −0.02, with z along the axis of Vzz. These counts move charge from anions to cations, so they compare only between sites with like neighbours, and to about 0.03 electron. A positive imbalance makes Vzz more positive, but uneven p orbitals, which aren't counted, often outweigh it.", "The gradient at Au1 and Au2 is less sure than the known error says. Those of linear gold(I) were 11 to 38% too small, and those of square-planar gold(III) up to 1.9 mm/s off, most of all where the measured one is near zero.", "At La1, La2 and Rh, a coarser mesh of k-points may change the gradient by up to a quarter, or by 0.04 × 10²¹ V/m² where it is small.", "Where the asymmetry is near 1, Vzz's sign and axis say little."]}, "run_times": {"this_property": ["r²SCAN single point with electric field gradients (14 atoms, 500 k-points): 8.2 min on 4 vCPUs (Intel Xeon).", "r²SCAN single point with electric field gradients on a coarser k-mesh as a check (14 atoms, 6×6×6 k-mesh): 1.8 min on 4 vCPUs (Intel Xeon).", "r²SCAN single point (14 atoms, 6×6×6 k-mesh): 43 s on 16 vCPUs (Intel Xeon).", "Together these used 51 vCPU-minutes."]}}